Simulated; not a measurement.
{"formula": "Hf2Co3Ga", "space_group": "P6_3/mmc", "property": "magnetic ordering temperature, exchange couplings and magnons", "method": {"name": "r²SCAN linear response, with a classical Monte Carlo", "program": "The DFT code and UppASD 6.0.2"}, "notes": ["The spins are turned slightly, with all the electrons free to relax, and the energy is mapped on E = −Σ J e·e over pairs of unit vectors, so a positive J favours parallel spins.", "The Curie–Weiss temperature is much rougher than an ordering temperature, and can have the wrong sign where couplings compete.", "A coupling's neighbours are the number of such pairs that an atom of its first site has, on average.", "The values leave out spin–orbit coupling.", "The remaining notes are on the crystal's structure and ground state.", "r²SCAN puts the magnetic metals Cr, Fe and Co too low in energy beside many of their compounds, so one that has been made can seem unstable, most of all where that element is among its competing phases.", "r²SCAN can give a metal moments that are too large, or that the real one lacks, and can choose the wrong order."], "caution": "Some of these results are doubtful; see the notes after them.", "values": {"neel_temperature_K": 367, "mean_field_temperature_K": 822, "curie_weiss_temperature_K": 684, "model_keeps_the_order": true, "magnon_bandwidth_meV": 676, "fastest_magnon_speed_km_per_s": 28, "slowest_magnon_speed_km_per_s": 16, "mean_spins_with_what_they_induce_μB": {"Co": 1.02}, "chief_couplings": [{"pair": "Co–Co", "distance_Å": 2.36, "neighbours": 2, "spins": "parallel", "J_meV": 76.6}, {"pair": "Co–Co", "distance_Å": 2.57, "neighbours": 2, "spins": "parallel", "J_meV": 35.1}, {"pair": "Co–Co", "distance_Å": 4.27, "neighbours": 4, "spins": "parallel", "J_meV": -5.3}, {"pair": "Co–Co", "distance_Å": 4.93, "neighbours": 4, "spins": "parallel", "J_meV": -3.6}, {"pair": "Co–Co", "distance_Å": 4.93, "neighbours": 2, "spins": "parallel", "J_meV": 3.3}, {"pair": "Co–Co", "distance_Å": 4.93, "neighbours": 4, "spins": "opposed", "J_meV": -1.5}, {"pair": "Co–Co", "distance_Å": 5.04, "neighbours": 2, "spins": "opposed", "J_meV": 2.7}, {"pair": "Co–Co", "distance_Å": 5.51, "neighbours": 8, "spins": "opposed", "J_meV": -1.3}]}, "structure": {"cell": {"a": 4.928, "c": 8.146}, "sites": [["Hf", "4f", "1/3", "2/3", 0.0703], ["Co", "6h", 0.8262, 0.6524, 0.25], ["Ga", "2a", 0, 0, 0]], "relaxed_in": "r²SCAN", "starting_structure": "a calculated one from the Alexandria database"}, "ground_state": {"method": "r²SCAN", "program": "dft", "energy_above_hull_meV_per_atom": 74, "magnetic_order": "antiferromagnetic", "kind_of_order_is_decided_in_this_method": null}, "notes_on_the_results": {"notes": ["In this calculation it is a metal. The moment on Hf (0.16 μB) counts as induced, and not as a spin. Induced moments are by Hirshfeld's partitioning.", "All of one atom's couplings add up to: Co +213 meV. In such a sum each counts as positive where it favours this order. The model fades them out between 12 and 24 Å, and each sum is of the faded ones, though the chief couplings are given whole. In the model, parallel spins lie 18 meV per spin above this order, with the structure held.", "In the model this order is stable against every small turn, so no spiral, canting or other order lies lower.", "Moments this small change their size as they turn, which the model leaves out, so the temperatures may be wrong by a factor of two or more.", "The magnons are from linear spin-wave theory without anisotropy. The higher magnons would be broadened by the electrons' spin flips. The model holds these small moments at a fixed size, so its magnons may be far off.", "The response is on a k-mesh of 600 points, with a smearing of 0.1 eV.", "A metal's distant couplings converge slowly. In our test on 142 metals of up to 16 atoms, by the force theorem, a k-mesh 1.5 times as fine, with the couplings faded out by 36 Å, changed the mean-field temperature by a median 1%. It changed those stiffnesses and magnon speeds that we would give as values by a median 3%, and one in ten by over 14%, and it reversed the order's stability against small turns in 9 of the metals.", "The remaining notes are on the crystal's structure and ground state.", "Whether the kind of order is decided isn't given, since it didn't pass our checks."]}, "run_times": {"this_property": ["r²SCAN single point (12 atoms, 144 k-points, spin-polarised, light settings): 24 s on 4 vCPUs (AMD EPYC).", "r²SCAN single point with exchange couplings (12 atoms, 600 k-points, spin-polarised): 9.9 min on 16 vCPUs (Intel Xeon).", "UppASD, classical Heisenberg Monte Carlo temperature scan with the model's ground state and spin waves (6 spins and 6,096 couplings per cell, supercells of some thousands of spins): 5.6 min on 4 vCPUs (AMD EPYC).", "Together these used 3.0 vCPU-hours."]}}